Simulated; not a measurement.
{"property": "capture of carriers at a defect's level", "host": "monoclinic HfO₂", "formula": "HfO2", "space_group": "P2_1/c", "defect": "Ca on a site of Hf next to Sc on a site of Hf", "symbol": "Ca_Hf–Sc_Hf", "level": "(-2/-3)", "method": "Every value is calculated by DFT, and not measured, in our plane-wave PAW DFT code. Each is under its method's name: the screened hybrid HSE06; DD-r²SCAN, which is r²SCAN with a share of 1/ε∞ = 0.22 of unscreened exact exchange; the middle-range hybrid HISS; or plain r²SCAN, whose gap is too narrow. The cell has 144 sites, on r²SCAN's lattice, with one mean-value k-point and smooth cutoffs centred on 510 eV (HSE06 and HISS) and 540 eV (DD-r²SCAN and r²SCAN). Each charge's start came from a search of many sites, shapes and spins in r²SCAN and HSE06, on an earlier build. HSE06 relaxed those starts. To find two states that a downhill path joins, one charge's structure is then given the other charge and relaxed. Each method relaxed both states at those spins, and followed each along the line through the minima, with closed shells kept unpolarised. Lower electronic states were searched for at both minima's structures, and not at the other points. The points take a looser SCF tolerance than the default, which moved a test's energy by under 0.2 meV. Where the carrier leaves its orbital on the defect, the difference of the two curves is extended as a straight line. Levels have Kumagai and Oba's correction (Phys. Rev. B 89, 195205), and count from that method's own band edges. The ions beyond the cell are added, as a second vibration that a point charge displaces, to the relaxation energies, Huang–Rhys factors, light, barriers and cross-sections. Cross-sections follow Alkauskas, Yan and Van de Walle (Phys. Rev. B 90, 075202), on each method's anharmonic curves. All take HSE06's electron–phonon coupling with the bands within 26 meV of the edge, uncorrected for the cell's charge, and a point charge's Sommerfeld factor at HSE06's harmonic mean mass. That analysis is by our own code. There is no spin–orbit coupling, dispersion term, vibrational entropy or narrowing of the gap by vibrations.", "lab_check": {"result": "This kind missed most of the marks that were set before it was compared with measurements. Only its levels passed. The figures are HSE06's, mostly for Si, Ge and GaN, and no gate oxide or silicon nitride was checked.", "levels": "Passed in HSE06 and DD-r²SCAN, and missed in the other two. 55 of 57 were found, and missed by 0.13 eV on average (10% of the gap), and by up to 0.67. DD-r²SCAN's missed by 0.13, HISS's by 0.18 and r²SCAN's by 0.28. Differences within a host missed by 0.14 eV, which is 90% of their mean size, though those over 0.2 eV had the right sign in 93% of pairs. The only three in oxides (Ga₂O₃ and ZnO) were all about 0.4 eV too shallow (34 to 71% of their depth). HSE06's gaps of GaN and AlN are 8% too narrow, and the other hybrids' 5 to 16% too wide. Oxides' gaps may be further off.", "relaxation_energies": "Missed. 20 were too large by 0.17 eV on average (53% of the measured mean), as an offset and not a factor, and the other hybrids' were larger still. In GaN about 0.07 eV of that comes from how the measured ones are defined. Changes within a host were good to 28%, and those over 0.1 eV had the right sign in 96% of pairs. Ten phonon energies were 37% too low, largely as they leave out the ions beyond the cell.", "light": "Missed. All 16 energies were too low, by 0.45 eV on average (17%; DD-r²SCAN's missed by 12% and HISS's by 11%) and by up to 1.3 in ZnO, though changes over 0.2 eV within a host all had the right sign. Ten widths in GaN were within 11% on average, but their order was unreliable.", "cross_sections": "Missed badly. 30 of 44 got a value. The 16 that release under three times their relaxation energy were off by a median factor of 10, and by up to 10⁵. The other 14 were off by a median factor of about 6,000, and by up to 10¹⁰ or more, nearly all too low, as were all 7 at attractive centres.", "barriers": "Missed. The cross-sections' own had a value for only 11, which missed by 0.02 eV on average, or as much as their size. Of the 16 classical barriers on the curves, 8 were under 0.1 eV, and the rest were 0.12 to 2.3 eV. So a high barrier or a small cross-section here doesn't show that the real capture is slow."}, "known_error": "A random sample, of 69 levels of 25 defects, was repeated in HSE06 in a cell about twice as large, at one k-point. In gaps over 2 eV the levels moved by 0.3% of the gap on average, the relaxation energies by 1.5% of their mean and the barriers by 5% of theirs. In narrower gaps those were 1.3%, 7% and 27%, the last mostly in a few cases. Cross-sections typically moved under twofold, but at worst by over 10⁵ (in Ge). By the later, fuller set of those repeats, about one in nine distances between the minima, and one in seven Huang–Rhys factors, moved by 10% or more. Searching 26 crossings in all coordinates changed their barriers by about 20% of their mean, and lowered 5 by over 0.1 eV. In a small cell, VASP's HSE06 repeated 172 sums of the two relaxation energies to 0.3% of their mean in the wider gaps, and to 0.5% in the narrower. In one more it ended in another electronic state, and was 55% higher. A barrier that rests on an extended curve is rough. Searching 61 defects again, with three times the random moves, found a lower state at 7 of their 183 stable charges (4%).", "definitions": "Q is the mass-weighted distance along the straight line from the higher charge's minimum (x = 0) to the lower's (x = 1). A charge's relaxation energy is its energy at the other's structure above its own minimum. Its phonon energy is from the cell's curvature along Q about that minimum, and its Huang–Rhys factor counts the phonons in its relaxation. A barrier on the curves is the least classical energy at which the two states meet, with the carrier at its band's edge. Tunnelling or a crossing off the line can make a real activation energy far lower, and a repulsive centre's field adds to it. Marcus's is (released − λ)²/4λ, for the mean relaxation energy λ, where the two are within twofold. A capture is inverted if it releases more than the final charge's relaxation energy. Light's energies are vertical ones, between the level and that band's edge. They're given where they lie in the gap and both charges keep the carrier on the defect, and don't show that it glows. A width is at half height, for a Gaussian. It takes one vibration along the line for all those in the cell, and so is narrower than they would give wherever soft and stiff ones both take part. A cross-section is for direct capture by many phonons alone, into one final structure, and is the coefficient over √(3kT/m), with the density-of-states mass. It leaves out capture through excited or hydrogen-like states, other vibrations, Auger capture and light, so a real one can be far larger. The carrier is taken to be in its band, though many oxides trap holes by themselves. A host's atom between the sites, with an empty site beside it, has sometimes just swung aside by about 1 Å, with its bonds whole. A small v is a vacancy.", "notes_with_values_in_HSE06_unless_they_name_another_method": ["In this host HSE06 traps a hole with no defect, about 0.11 eV from its band's edge. So a defect binds one only by as much as its level is deeper than that.", "Some of these results are doubtful; see the notes after them."], "band_gap_eV": {"HSE06": 5.72, "DD-r²SCAN": 6.58, "HISS": 6.58, "r²SCAN": 4.59}, "level_above_valence_band_eV": {"HSE06": 1.47, "DD-r²SCAN": 1.93, "HISS": 1.98, "r²SCAN": 0.76}, "distance_between_the_minima_u½Å": {"HSE06": 3.1, "DD-r²SCAN": 3.08, "HISS": 3.06, "r²SCAN": 2.95}, "longest_move_of_an_atom_Å": {"HSE06": 0.25, "DD-r²SCAN": 0.23, "HISS": 0.22, "r²SCAN": 0.24}, "part_of_each_relaxation_energy_from_ions_beyond_the_cell_eV": 0.28, "states": [{"charge": -2, "net_spin_μB": 1, "structure_in_HSE06": "One Ca lies on a 7-fold site of Hf, with 7 O at 2.19 to 2.41 Å. One Sc lies on a 7-fold site of Hf, with 7 O at 2.02 to 2.48 Å. Those two atoms are 3.96 Å apart.", "relaxation_is_a_rough_one_from_an_extended_curve_in": "HSE06 and r²SCAN", "relaxation_energy_eV": {"HSE06": 1.31, "DD-r²SCAN": 1.31, "HISS": 1.45, "r²SCAN": 1.05}, "phonon_energy_meV": {"HSE06": 32, "DD-r²SCAN": 33, "HISS": 34, "r²SCAN": 29}, "Huang_Rhys_factor": {"HSE06": 35.0, "DD-r²SCAN": 34.0, "HISS": 37.0, "r²SCAN": 30.0}}, {"charge": -3, "net_spin_μB": 0, "structure_in_HSE06": "One Ca lies on a 7-fold site of Hf, with 7 O at 2.19 to 2.42 Å. One Sc lies on a 7-fold site of Hf, with 7 O at 1.94 to 2.42 Å. Those two atoms are 3.85 Å apart.", "relaxation_energy_eV": {"HSE06": 1.65, "DD-r²SCAN": 1.68, "HISS": 1.73, "r²SCAN": 1.43}, "phonon_energy_meV": {"HSE06": 34, "DD-r²SCAN": 35, "HISS": 36, "r²SCAN": 33}, "Huang_Rhys_factor": {"HSE06": 44.0, "DD-r²SCAN": 44.0, "HISS": 44.0, "r²SCAN": 38.0}}], "electron_capture": {"reaction": "Ca_Hf–Sc_Hf(-2) + e⁻ → Ca_Hf–Sc_Hf(-3)", "centre": "repulsive", "energy_released_eV": {"HSE06": 4.25, "DD-r²SCAN": 4.65, "HISS": 4.59, "r²SCAN": 3.82}, "Marcus's_barrier_eV": {"HSE06": 1.3, "DD-r²SCAN": 1.67, "HISS": 1.42, "r²SCAN": 1.34}, "emitted_light_eV": {"HSE06": 2.6, "DD-r²SCAN": 2.98, "HISS": 2.86, "r²SCAN": 2.39}, "its_width_at_0_K_eV": {"HSE06": 0.65, "DD-r²SCAN": 0.65, "HISS": 0.66, "r²SCAN": 0.62}, "absorbed_light_that_frees_the_carrier_eV": {"DD-r²SCAN": 5.97, "HISS": 6.04}, "direct_multiphonon_cross_section_at_300_K_cm²": {"HSE06": "under 1e-24", "DD-r²SCAN": "under 1e-24", "HISS": "under 1e-24", "r²SCAN": "under 1e-24"}, "in_HSE06": {"coupling_eV_per_u½Å": 0.024, "coupling_taken_at": "Ca_Hf–Sc_Hf(-2)", "Sommerfeld_factor_at_300_K": 0.00016}}, "hole_capture": {"reaction": "Ca_Hf–Sc_Hf(-3) + h⁺ → Ca_Hf–Sc_Hf(-2)", "centre": "attractive", "energy_released_eV": {"HSE06": 1.47, "DD-r²SCAN": 1.93, "HISS": 1.98, "r²SCAN": 0.76}, "barrier_rests_on_an_extended_curve_in": "HSE06, DD-r²SCAN, HISS and r²SCAN", "barrier_on_the_curves_eV": {"HSE06": 0.01, "DD-r²SCAN": 0.06, "HISS": 0.07, "r²SCAN": 0.02}, "Marcus's_barrier_eV": {"HSE06": 0.0, "DD-r²SCAN": 0.03, "HISS": 0.02, "r²SCAN": 0.05}, "emitted_light_eV": {"DD-r²SCAN": 0.61, "HISS": 0.54}, "absorbed_light_that_frees_the_carrier_eV": {"HSE06": 3.12, "DD-r²SCAN": 3.6, "HISS": 3.71, "r²SCAN": 2.2}, "doubts_on_the_cross_section": "A value over 1.4e-14 cm² passes what s-wave scattering allows at 300 K, so it only shows that the capture is very fast.", "direct_multiphonon_cross_section_at_300_K_cm²": {"HSE06": 3.1e-13, "DD-r²SCAN": 7.5e-14, "HISS": 5.8e-14, "r²SCAN": 1.5e-13}, "its_range_among_the_hybrids_in_decades": 0.7, "in_HSE06": {"coupling_eV_per_u½Å": 0.015, "coupling_taken_at": "Ca_Hf–Sc_Hf(-2)", "Sommerfeld_factor_at_300_K": 45.0, "coefficient_at_300_K_cm³_per_s": 2e-06, "cross_section_cm²": {"150 K": 6.5e-13, "450 K": 1.9e-13}, "its_activation_energy_near_300_K_eV": -0.03}}, "agreement_between_methods": {"the_level_lies": {"in the gap's lower half": "HSE06, DD-r²SCAN, HISS and r²SCAN"}, "the_lower_barrier_on_the_curves_is": {"the hole's": "HSE06, DD-r²SCAN, HISS and r²SCAN"}, "the_electron's_capture_is": {"inverted": "HSE06, DD-r²SCAN, HISS and r²SCAN"}, "the_hole's_capture_is": {"inverted": "HSE06, DD-r²SCAN and HISS", "not inverted": "r²SCAN"}, "range_of_λ_among_the_hybrids_as_percent_of_its_mean": 7}, "atoms_in_HSE06": {"orbital_that_takes_the_carrier": "By Löwdin's projections at x = 0.5 and one k-point, which can make like atoms differ, it has 54% on O2 (mostly p) and 28% on O13 (mostly p), and 2% on the half of the atoms that is furthest from the defect.", "bonds_and_near_distances_that_change_most_Å_from_-2_to_-3": ["O2–O13 2.15 → 2.50", "O2–Ca1 2.363 → 2.186", "O4–Sc1 2.133 → 2.289", "Hf1–O15 2.103 → 2.223", "Hf2–O13 2.162 → 2.059", "Hf1–O2 2.087 → 1.987", "O2–Sc1 2.031 → 1.945"], "columns": "atom | place at x = 0, in Å from the defect's middle | move to x = 1, in Å | moments at x = 0 and 1, in μB | Bader charges likewise", "nearest_atoms": ["Ca1 | 1.44 1.33 -0.28 | 0.02 0.00 0.00 | 0.03 0.00 | 1.60 1.58", "Sc1 | -1.44 -1.33 0.28 | 0.04 0.13 -0.11 | 0.00 0.00 | 2.17 2.15", "O1 | 0.35 -2.26 0.44 | -0.01 -0.03 0.01 | 0.00 0.00 | -1.36 -1.36", "O2 | -0.67 0.32 -0.61 | 0.24 -0.04 -0.01 | 0.59 0.00 | -0.99 -1.35", "O3 | -0.65 -0.54 2.08 | -0.01 0.00 0.00 | 0.01 0.00 | -1.36 -1.36", "O4 | -2.54 -2.79 1.38 | 0.00 0.01 -0.02 | 0.00 0.00 | -1.41 -1.41", "O5 | -2.10 -2.67 -1.27 | 0.01 0.00 -0.02 | 0.00 0.00 | -1.41 -1.42", "O6 | 0.28 3.03 0.47 | 0.02 0.03 0.00 | 0.00 0.00 | -1.35 -1.35", "O8 | 2.21 -0.16 1.23 | 0.02 -0.01 0.01 | 0.00 0.00 | -1.41 -1.40", "O9 | 0.70 2.06 -2.31 | 0.00 0.02 -0.01 | 0.01 0.00 | -1.35 -1.35", "O10 | 2.65 -0.24 -1.52 | 0.03 -0.01 -0.01 | 0.00 0.00 | -1.40 -1.40", "O11 | 3.14 2.58 -1.35 | 0.03 0.01 -0.01 | 0.00 0.00 | -1.41 -1.41", "O12 | 2.68 2.51 1.43 | 0.01 0.01 0.01 | 0.00 0.00 | -1.41 -1.41", "O13 | -2.57 -0.07 -1.53 | -0.14 -0.04 -0.02 | 0.32 0.00 | -1.21 -1.41", "Hf1 | -0.97 1.02 -2.56 | 0.01 -0.07 0.14 | 0.00 0.00 | 2.74 2.74", "Hf2 | -3.19 -1.64 -2.89 | -0.01 0.03 0.01 | 0.01 0.00 | 2.76 2.75", "O14 | 0.20 -0.54 -3.18 | 0.01 -0.01 -0.02 | 0.00 0.00 | -1.37 -1.37", "O15 | -1.66 2.47 -3.91 | 0.00 -0.01 0.03 | 0.00 0.00 | -1.41 -1.42"]}, "curves_in_HSE06": {"columns": "x | Q in u½Å | the cell's energy in eV above its own minimum, of Ca_Hf–Sc_Hf(-2) | of Ca_Hf–Sc_Hf(-3). Brackets mark a point that the curve leaves out, as one charge's electrons are changing their state there or before it, and a dash one that wasn't obtained.", "points": ["-1.35 | -4.18 | 2.617 | (7.846)", "-1.01 | -3.15 | 1.418 | 5.811", "-0.68 | -2.12 | 0.617 | 4.010", "-0.35 | -1.09 | 0.156 | 2.541", "0.00 | 0.00 | 0.000 | 1.369", "0.25 | 0.78 | 0.072 | 0.763", "0.50 | 1.55 | 0.277 | 0.337", "0.75 | 2.33 | 0.590 | 0.084", "1.00 | 3.10 | (0.866) | 0.000", "1.32 | 4.11 | (1.065) | 0.139", "1.67 | 5.19 | (1.531) | 0.601", "2.03 | 6.29 | – | 1.402", "2.39 | 7.43 | – | 2.604"]}, "repeats": {"HSE06_in_96_sites_at_one_k_point": {"note": "A relaxation energy is a rough one, from an extended curve.", "level_above_valence_band_eV": 1.5, "distance_u½Å": 3.07, "relaxation_energies_eV": [1.31, 1.65], "barriers_eV": {"electron": 0.85, "hole": 0.01}}}, "host_crystal": {"primitive_cell_Å": ["5.1136 0.0000 -0.0068", "0.0000 5.1816 0.0000", "-0.8647 0.0000 5.2237"], "supercell_matrix": [[-1, 2, -1], [1, 2, 1], [2, -1, -1]], "nearest_image_Å": 12.4, "means_over_directions_in_r²SCAN": {"optical_permittivity": 4.55, "static_permittivity": 17.6, "mean_longitudinal_optical_phonon_meV": 83}, "masses_of_one_band_and_valley_in_HSE06": {"electron": {"density_of_states": 1.6, "harmonic_mean": 1.3}, "hole": {"density_of_states": 3.1, "harmonic_mean": 2.7}}}, "notes_on_the_results": {"notes_with_values_in_HSE06_unless_they_name_another_method": ["Ca_Hf–Sc_Hf(-2) is never the lowest charge (a negative U), by at least 0.24 eV: -1 and -3 are equal at 1.65 eV from the valence band's edge.", "This Ca_Hf–Sc_Hf(-3) lies 0.06 eV above the lowest that was found at that charge, and so is metastable. The level between the two charges' lowest states is at 1.40 eV from the valence band's edge.", "In the search for starts this pair at -3 lay above its separated parts at every Fermi level, so there it isn't bound, and would last only while they can't move.", "In DD-r²SCAN the carrier changes its orbital on the defect between the minima. The curves keep to one orbital, so barriers beyond that change are less sure."]}, "run_times": ["HSE06 relaxation and search for lower electronic states in our DFT code, 4 runs (144 atoms): 29 to 70 s each on one H100.", "HSE06 in our DFT code: both charges' relaxations, the points of both curves, and the searches for lower electronic states, 2 runs (96 to 144 atoms): 168 to 246 s each on one H100.", "HSE06 relaxation of the perfect supercell, and band edges in the primitive cell, in our DFT code, 2 runs (96 to 144 atoms): 12 to 19 s each on one H200.", "HSE06 electron–phonon couplings with the band edges in our DFT code (144 atoms): 162 s on one H100.", "DD-r²SCAN in our DFT code: both charges' relaxations, the points of both curves, and the searches for lower electronic states (144 atoms): 360 s on one H100.", "DD-r²SCAN relaxation of the perfect supercell, and band edges in the primitive cell, in our DFT code (144 atoms): 17 s on one H200.", "HISS in our DFT code: both charges' relaxations, the points of both curves, and the searches for lower electronic states (144 atoms): 369 s on one H100.", "HISS relaxation of the perfect supercell, and band edges in the primitive cell, in our DFT code (144 atoms): 49 s on one H200.", "r²SCAN in our DFT code: both charges' relaxations, the points of both curves, and the searches for lower electronic states (144 atoms): 1,272 s on 32 vCPUs (AMD EPYC 9755).", "r²SCAN relaxation of the perfect supercell, and band edges in the primitive cell, in our DFT code (144 atoms): 20 s on 32 vCPUs (AMD EPYC)."]}